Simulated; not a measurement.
{"formula": "PuCoGa", "space_group": "P-62m", "property": "electric field gradients and quadrupole couplings", "method": {"name": "r²SCAN", "program": "dft", "known_error": "In our tests on 74 crystals, none a known magnet or with a U, 83 quadrupole couplings lay typically 10% from the measured ones, but small ones can be far off, and in four salts with nearly degenerate d orbitals Fe's Mössbauer splittings were mostly 1.6 to 3 times too large."}, "notes": ["The gradients are for atoms at rest. Vzz is the tensor's principal value of largest size. A coupling is the size of eQVzz/h, for the isotope's tabulated quadrupole moment Q (Stone, IAEA, INDC(NDS)-0833, 2021). A site's number counts its element's sites in the structure's order.", "Spin–orbit coupling is left out, which can move the gradients at and beside Pu. In our tests it moved some heavy elements' by next to nothing, and Bi's in Bi₂Se₃ by over half.", "The remaining notes are on the crystal's structure and ground state.", "r²SCAN puts the magnetic metals Cr, Fe and Co too low in energy beside many of their compounds, so one that has been made can seem unstable, most of all where that element is among its competing phases.", "A partly filled 5f shell has several states in r²SCAN, and a calculation can end in one that is up to 0.1 eV per atom above the lowest, with another gap and another ranking of the magnetic orders. In our tests, r²SCAN's volumes for metals with moments on plutonium ran from 6% too small to 10% too large.", "The ground state's moments on plutonium are the spins alone, without the orbital moments that spin–orbit coupling brings. The real moments on plutonium, and their order, may be quite different, and in many such metals they vanish.", "DFT can miss strong correlation in the 5f bands of plutonium, so the real states at the Fermi level may be quite different.", "r²SCAN can give a metal moments that are too large, or that the real one lacks, and can choose the wrong order."], "caution": "Some of these results are doubtful; see the notes after them.", "structure": {"cell": {"a": 6.713, "c": 3.989}, "sites": [["Pu", "3f", 0.4196, 0, 0], ["Co", "1a", 0, 0, 0], ["Co", "2d", "1/3", "2/3", 0.5], ["Ga", "3g", 0.7664, 0, 0.5]], "relaxed_in": "r²SCAN", "starting_structure": "a calculated one from the Open Quantum Materials Database"}, "values": {"sites": {"Pu": {"Vzz_1e21_V_per_m2": null}, "Co1": {"Vzz_1e21_V_per_m2": -1.25, "asymmetry": 0.07, "isotope": "59Co", "quadrupole_coupling_size_MHz": 12.7, "highest_NQR_line_MHz": 2.72}, "Co2": {"Vzz_1e21_V_per_m2": 4.42, "asymmetry": 0.12, "isotope": "59Co", "quadrupole_coupling_size_MHz": 44.9, "highest_NQR_line_MHz": 9.6}, "Ga": {"Vzz_1e21_V_per_m2": -4.42, "asymmetry": 0.25, "isotope": "69Ga", "quadrupole_coupling_size_MHz": 18.3, "highest_NQR_line_MHz": 9.23}}}, "ground_state": {"method": "r²SCAN", "program": "dft", "energy_above_hull_meV_per_atom": 20, "magnetic_order": "ferrimagnetic"}, "notes_on_the_results": {"notes": ["In 10²¹ V/m², Vzz comes out as +28.9 (asymmetry 0.38) at Pu. That isn't given as a value, since the f shell may be partly filled, and this calculation can't be relied on for which of its orbitals are filled.", "By Löwdin's projections, Ga's p orbital along the axis of Vzz holds 0.78 electrons, and the two across it 0.70 each on average. These counts move charge from anions to cations, so they compare only between sites with like neighbours, and to about 0.03 electron. In our tests an imbalance of under 0.2 electron followed the gradient poorly.", "At Co1 and Co2, a coarser mesh of k-points may change the gradient by up to a quarter, or by 0.04 × 10²¹ V/m² where it is small.", "The gradients are those of the magnetic state, whose order, uneven filling of the orbitals or slight distortion can give a site a gradient or an asymmetry that the structure's symmetry forbids. Where it makes a site's atoms differ, the largest is given. Vzz runs from −4.42 to −4.05 at Ga and from +27.3 to +28.9 at Pu. An NQR line leaves out the hyperfine field of that order, which would split it.", "The remaining notes are on the crystal's structure and ground state.", "The crystal lies 20 meV per atom above another structure of this formula, one built by analogy with a form of CeCoGa, in space group C2/m.", "A distortion to a lower symmetry strains the crystal by up to 0.8% and shifts atoms by up to 0.06 Å, which is averaged out in the structure that is given."]}, "run_times": {"this_property": ["r²SCAN single point with electric field gradients, with its SCF unconverged, 2 runs (18 atoms, spin-polarised): 18 min (300 k-points) and 28 min (600 k-points) on 16 vCPUs (AMD EPYC).", "r²SCAN single point with electric field gradients, 2 runs (18 atoms, spin-polarised): 21 min (300 k-points) and 55 min (600 k-points) on 32 vCPUs (Intel Xeon).", "r²SCAN single point, with its SCF unconverged (18 atoms, 512 k-points, spin-polarised): 27 min on 16 vCPUs (AMD EPYC).", "r²SCAN single point (18 atoms, 512 k-points, spin-polarised): 44 min on 32 vCPUs (Intel Xeon).", "Together these used 83 vCPU-hours."]}}